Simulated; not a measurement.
{"formula": "Mg3Ag4In", "space_group": "R-3m", "property": "optical response and colour of a metal", "method": {"name": "r²SCAN", "program": "dft", "known_error": "In our tests on 21 metals, its reflectance near 633 nm missed the measured one by 4 percentage points in the median, but by 19 to 28 in copper, TiN and AuAl₂, and in an earlier test by 38 in VN."}, "notes": ["The spectrum is that of independent particles, without local fields or spin–orbit coupling. The free electrons' damping isn't calculated, but taken as 0.1 eV. The transitions between bands are smeared by 0.1 eV, and their lifetimes, which would smooth peaks and dips, are left out.", "A reflectance is a flat surface's at normal incidence, and the colour is that of its mirror reflection in daylight. They and ε are means over polarisations. The film is free-standing and has that mean ε, and the sunlight is AM1.5G. The sphere is far smaller than the wavelength, and a value for a range is a mean over photon energy. The dip is the lowest clear local minimum from 390 to 750 nm, and its place is only rough.", "r²SCAN puts the filled d bands of Ag too high, so any transitions from them begin too low, in a true metal by some tenths of an eV.", "The lowest plasmon is taken as the first energy at which ε₁ rises through zero with an ε₂ under 2, or under 5 if that zero is sharp. The strongest peak of energy loss can lie far higher. Over 8 eV ε₁ often grazes zero, so the plasmon can be many eV wide, and another zero could have counted. Its energy hasn't been tested against measurement."], "structure": {"cell": {"a": 4.697, "c": 23.087}, "sites": [["Mg", "3a", 0, 0, 0], ["Mg", "6c", 0, 0, 0.2506], ["Ag", "6c", 0, 0, 0.123], ["Ag", "6c", 0, 0, 0.3735], ["In", "3b", 0, 0, 0.5]], "relaxed_in": "r²SCAN", "starting_structure": "a calculated one from the Materials Project"}, "values": {"unscreened_plasma_energy_of_free_electrons_eV": 7.74, "least_unscreened_plasma_energy_over_polarisations_eV": 7.47, "polarisation_of_plasmon_and_onset": "none, as they are those of the mean ε", "lowest_plasmon_eV": 8.76, "interband_onset_eV": null, "reflectance_percent": {"450 nm": 77, "550 nm": 67, "633 nm": 62, "650 nm": 62}, "permittivity_at_633_nm": {"ε1": -7.4, "ε2": 23}, "dip_in_reflectance": {"wavelength_nm": 730, "reflectance_percent": 56}, "interband_ε2": {"0.5 eV": 43, "0.75 eV": 20, "1 eV": 8.2, "1.25 eV": 7.0, "1.5 eV": 9.6, "2 eV": 22, "3 eV": 7.7, "5 eV": 1.9}, "plasmonic_quality_−ε1/ε2_at_633_nm": 0.32, "colour_CIELAB": {"L*": 85, "a*": -2, "b*": -8, "C*": 8}, "sunlight_absorbed_by_an_opaque_piece_percent": 24, "daylight_through_a_10_nm_film_percent": 16, "width_of_hyperbolic_range_eV": 0.0, "absorption_of_a_small_sphere_in_water_um2_per_um3": {"400 to 700 nm": 11, "700 to 1350 nm": 5.1}, "mean_interband_ε2_from_800_to_2500_nm": 14}, "ground_state": {"method": "r²SCAN", "program": "dft", "energy_above_hull_meV_per_atom": 0, "magnetic_order": "none"}, "notes_on_the_results": {"notes": ["The free electrons' plasma energy is 7.74 eV (7.9 across c and 7.5 along c). With the transitions between bands, the lowest plasmon lies at 8.76 eV, where the mean ε₁ rises through zero and ε₂, with the free electrons' part, is 1.4.", "Up to 8 eV, the mean ε₂ of the transitions between bands has a local peak of 25 at 2.2 eV. It is already over 1 at 0.3 eV, the lowest energy that is looked at, so no onset is given. A clear window, in which it stays under 1 just above the plasmon, is looked for only where the plasmon lies under 5 eV.", "At 633 nm, depending on the polarisation, it reflects 61% across c and 65% along c, a contrast of 4 points.", "Between 0.5 and 5 eV, a small sphere of it in water absorbs with its most prominent peak at 4.85 eV, where its cross-section for each volume is 259 μm² per μm³ and ε is −3.3 + 1.9i. The sphere's plasmon needs ε₁ near −3.5 and a small ε₂."]}, "run_times": {"this_property": ["r²SCAN single point with independent-particle optics (8 atoms, 500 k-points, 44 empty bands, k·p interpolation between the k-points): 24 min on 4 vCPUs (AMD EPYC)."]}}